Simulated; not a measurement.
{"formula": "KTlHg2F8", "space_group": "P2/m", "property": "relaxed structure and formation energy", "method": {"name": "r²SCAN", "program": "our DFT code", "known_error": "On oxides and halides in our tests, it missed measured formation enthalpies by 0.07 eV per atom and volumes by 1% on average. Its competing phases and elements may have used any of our builds. Put on one zero, their energies agreed within 0.13 meV per atom in nine of ten, but about one magnetic run in fifty ended in another state."}, "notes": ["A learned potential took the relaxation's first steps, and DFT finished it. No distortion of lower symmetry was looked for, except any that an order of spins or orbitals brings, so the crystal may be unstable against one.", "The values with spin–orbit coupling rest on a further run, with no atom moved. All the others leave it out. In our tests on six compounds, our DFT code and VASP differed by 0.01 eV per atom on average in the coupling's effect on the formation energy.", "The hull is built from a list of measured and predicted phases of these elements, in the same method. Most of those were relaxed by a learned potential and then loosely by DFT, which in a few left the potential's cell as it was.", "Without spin–orbit coupling, which lowers free atoms of Tl, Pb, Bi and Po, the cohesive energy is too high.", "A label such as F1 counts that element's sites, in the structure's order.", "The formation energy is relative to bcc K, hcp Tl, solid Hg and F₂ molecules.", "Our list of phases has no other structure of this formula, so none was compared.", "The gap of a halide in r²SCAN is typically 25 to 35% too narrow, by our tests."], "structure": {"cell": {"a": 5.609, "b": 4.231, "c": 7.804, "beta": 94.79}, "sites": [["K", "1a", 0, 0, 0], ["Tl", "1c", 0, 0, 0.5], ["Hg", "2n", 0.486, 0.5, 0.7501], ["F", "2m", 0.2506, 0, 0.3106], ["F", "2m", 0.2508, 0, 0.7332], ["F", "2n", 0.2327, 0.5, 0.5257], ["F", "2n", 0.2692, 0.5, 0.0344]], "relaxed_in": "r²SCAN", "before_relaxation": {"source": "a calculated one from the Alexandria database", "space_group": "P2/m", "cell": {"a": 5.723, "b": 4.339, "c": 7.982, "beta": 95.41}, "sites": [["K", "1a", 0, 0, 0], ["Tl", "1c", 0, 0, 0.5], ["Hg", "2n", 0.4839, 0.5, 0.7491], ["F", "2m", 0.2471, 0, 0.3139], ["F", "2m", 0.2508, 0, 0.734], ["F", "2n", 0.2319, 0.5, 0.5279], ["F", "2n", 0.2688, 0.5, 0.0387]]}}, "values": {"formation_energy_eV_per_atom": -1.983, "energy_above_hull_meV_per_atom": 32, "cohesive_energy_eV_per_atom": 2.89, "band_gap_eV": 2.12, "gap_is_direct": false, "least_direct_gap_eV": 2.43, "density_g_per_cm3": 7.17, "volume_Å3_per_atom": 15.38, "magnetic_order": "none", "formation_energy_with_spin_orbit_eV_per_atom": -1.963, "band_gap_with_spin_orbit_eV": 2.02, "least_direct_gap_with_spin_orbit_eV": 2.34, "dimensions_of_bonding": 3, "is_polar": false, "nearest_neighbours_Å": {"Hg–F": 2.08, "Tl–F": 2.12, "K–F": 2.6}, "neighbours": {"K": "8 F (4 at 2.60, 2 at 2.61 and 2 at 2.70 Å) [KF₈ cube]", "Tl": "8 F (2 at 2.12, 2 at 2.21 and 4 at 2.48 Å)", "Hg": "8 F (2 at 2.08 to 2.16 and 6 at 2.49 to 2.77 Å, the nearest two 180° apart)", "F1 and F2": "1 Tl at 2.12 to 2.21 Å, 2 Hg at 2.49 to 2.65 Å and 1 K at 2.61 to 2.70 Å", "F3": "2 Hg at 2.16 and 2.77 Å and 2 Tl at 2.48 Å", "F4": "2 Hg at 2.08 and 2.62 Å and 2 K at 2.60 Å"}, "shortest_distances_of_other_pairs_Å": {"Tl–Hg": 3.85, "Hg–Hg": 3.89, "K–Tl": 3.9, "K–Hg": 3.96}, "lowest_mixture_of_other_formulas": [{"formula": "HgF2", "space_group": "Fm-3m", "share_of_atoms": 0.5, "formation_energy_eV_per_atom": -1.614, "structure_is_from": "the Materials Project"}, {"formula": "KTlF4", "space_group": "P3_1", "share_of_atoms": 0.5, "formation_energy_eV_per_atom": -2.416, "structure_is_from": "the Materials Project"}], "energy_above_that_mixture_meV_per_atom": 32}, "notes_on_the_results": {"notes": ["Through its 8 F, Tl shares edges with 2 Tl and 8 Hg. Through its 8 F, Hg shares edges with 4 Tl and 4 Hg. That count leaves out K.", "No moments survive from a start with parallel spins.", "The band gap is indirect, from the zone-boundary point k = (0, 0.5, 0.5) to Γ. The least direct gap lies at Γ. Here k is in the reciprocal axes of the conventional cell."]}, "run_times": {"relaxation_and_ground_state": ["The learned potential PET-MAD, first guess at the structure, which DFT may not use (12 atoms): 13 s on 4 vCPUs (Intel Xeon).", "Our DFT code, r²SCAN single point, 2 runs (12 atoms): 9 s (36 k-points) and 22 s (48 k-points, spin-polarised) on 4 vCPUs (Intel Xeon).", "Our DFT code, r²SCAN relaxation (12 atoms, 48 k-points, 8 steps): 31 s on 4 vCPUs (Intel Xeon).", "Our DFT code, r²SCAN relaxation (12 atoms, 210 k-points, 2 steps): 8 s on 16 vCPUs (Intel Xeon).", "Our DFT code, r²SCAN single point with band energies (12 atoms, 48 k-points, bands at 117 k-points): 11 s on 16 vCPUs (Intel Xeon).", "Our DFT code, r²SCAN single point with band energies (12 atoms, 48 k-points, bands at 20 k-points): 13 s on 4 vCPUs (Intel Xeon).", "Our DFT code, r²SCAN+SOC single point with band energies (12 atoms, 36 k-points, bands at 13 k-points): 9 s on 16 vCPUs (Intel Xeon).", "Together these used 13 vCPU-minutes."]}}